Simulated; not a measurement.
{"formula": "Cs2SrCo3F12", "space_group": "C2/m", "property": "orbital make-up of the electronic states", "method": {"name": "r²SCAN+U (U = 2.3 eV on Co), with Löwdin's projections of the states", "program": "our DFT code", "known_error": "In our tests on eleven compounds of Cr to Ni, VASP's U, which acts on other orbitals than our DFT code's, gave the d states 1 to 9 points more of the valence edge, in one made the lowest empty state another band's, and moved the d states' centre up by up to 0.4 eV and the anion's p down by up to 0.6 in the five where those were compared, while another choice of orbitals often changes a share by 10 to 60% of itself."}, "notes": ["Our DFT code projects the states on free atoms' orbitals, made orthogonal by Löwdin's method, and our own script averages over energy, so counts and shares are approximate.", "A shell's centre is the mean energy of the middle 80% of its filled states, over all its element's atoms, and its marks are the means around their 10% and 90% points. Its count includes its share of the bonds, so a formally empty shell has one too.", "What a shell has below the lowest energy that is counted, as in the 2s bands of N, O and F, is left out, so its count can be short.", "Energies are from the valence-band top, and states are counted down to −12 eV, or −17 for Cs 5p. A shell may have gaps between its marks, so its centre is a mean and needn't be a level. Weight in a distant band can pull a mark far out, and the centre too.", "The U lowers the filled states of the shell that it acts on and raises the empty ones, so these figures depend on its size.", "The shares of the highest filled and the lowest empty state are means over any states that are degenerate with them. Those within 0.3 eV can differ, since a flatter band nearby can outweigh that state.", "The rest of the states lies in shells that aren't named, such as most elements' outer s, or in no orbital, as between the atoms. Most metals' empty p shells aren't projected on, so their neighbours' counts and shares take in part of that weight.", "The empty d shell of Sr is projected on for the shares, and not for the counts.", "The empty d shell of Cs isn't projected on, so the other atoms' shares take in part of that weight.", "The d shell of Sr is wide enough to take in part of the neighbours' states, so its weight in the filled states can be too high.", "These states are calculated without spin–orbit coupling, which would split Cs 5p.", "The remaining notes are on the crystal's structure and ground state.", "In our tests on five chlorides and bromides, the gap in r²SCAN with a U was up to 1.5 eV too narrow. We have tested no fluoride, whose gap may be several eV too narrow.", "r²SCAN+U can choose the wrong magnetic order, or give one to a crystal that really has none.", "With a U, an order of the d orbitals can distort a crystal far more than it really does."], "caution": "The crystal's structure or ground state is in some doubt; see the notes after the results.", "structure": {"cell": {"a": 12.493, "b": 7.421, "c": 7.645, "beta": 124.88}, "sites": [["Cs", "4i", 0.3931, 0, 0.6238], ["Sr", "2a", 0, 0, 0], ["Co", "2c", 0, 0, 0.5], ["Co", "4e", 0.25, 0.25, 0], ["F", "4i", 0.1012, 0, 0.3708], ["F", "4i", 0.2397, 0, 0.0759], ["F", "8j", 0.1149, 0.207, 0.7015], ["F", "8j", 0.1198, 0.2929, 0.0399]], "relaxed_in": "r²SCAN+U (U = 2.3 eV on Co)", "starting_structure": "a calculated one from the Alexandria database"}, "values": {"filled_shells": {"Cs 5p": {"electrons_per_atom": 6.0, "centre_eV": -6.76, "lower_mark_eV": -7.1, "upper_mark_eV": -5.6}, "Co 3d": {"electrons_per_atom": 6.8, "centre_eV": -4.9, "lower_mark_eV": -8.3, "upper_mark_eV": -0.8}, "F 2p": {"electrons_per_atom": 5.7, "centre_eV": -4.02, "lower_mark_eV": -6.2, "upper_mark_eV": -2.6}}, "shares_within_0.3_eV_of_the_valence_band_top_percent": {"Co 3d": 87, "F 2p": 12, "the rest": 1}, "shares_within_0.3_eV_of_the_conduction_band_bottom_percent": {"Co 3d": 88, "F 2p": 12, "the rest": 1}, "shares_of_the_highest_filled_state_percent": {"Co 3d": 86, "F 2p": 13}, "shares_of_the_lowest_empty_state_percent": {"Co 3d": 89, "F 2p": 10, "the rest": 1}, "other_spins_edge_below_the_valence_band_top_eV": 0.8, "other_spins_edge_above_the_conduction_band_bottom_eV": 0.03, "top_and_bottom_have_opposite_spins": true}, "ground_state": {"method": "r²SCAN+U", "program": "our DFT code", "energy_above_hull_meV_per_atom": 14, "magnetic_order": "ferrimagnetic", "kind_of_order_is_decided_in_this_method": false}, "notes_on_the_results": {"notes": ["The highest energy at which Cs 5p holds most of the states is −6.50 eV, with no empty range between that and the next filled states.", "The remaining notes are on the crystal's structure and ground state.", "The crystal's relaxation moved far from the starting structure.", "The crystal's relaxation began in space group R-3m with 18 atoms in the primitive cell, and didn't keep that symmetry.", "The magnetic order is undecided, since the lowest states are too close to rank with confidence.", "The electrons with a U may settle in several states, and this is the lowest that a search found in this cell."]}, "run_times": {"this_property": ["Our DFT code, r²SCAN+U single point with density of states, 2 runs (18 atoms, 150 k-points, 891-point k-mesh for the density of states, spin-polarised): 7.8 to 17 min each on 16 vCPUs (Intel Xeon).", "Of these, the runs added for the analysis of the shells (methods run: r²SCAN+U) used 2.1 vCPU-hours.", "Of these, the runs added for the analysis of the band edges (methods run: r²SCAN+U) used 4.6 vCPU-hours.", "A calculation may also rest on runs that weren't added for it."]}}